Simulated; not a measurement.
{"formula": "Sr3SbBO3", "space_group": "P6_3/mmc", "property": "point defect", "of": {"defect": "Si on B's site"}, "method": {"name": "HSE06 supercell at one k-point, with the atoms held where r²SCAN left them after a search in PBEsol, and corrected for its size", "program": "VASP 6.6.1, with our DFT code for the band gap and the permittivities, and pydefect 0.10.1 for the correction"}, "notes": ["Charges from +1 to −1 were calculated, in a supercell of 64 atoms whose images lie 10.7 Å apart. There, at one mean-value k-point, away from Γ, VASP relaxed eight defect structures with PBEsol, and then, with r²SCAN, the best at each charge that the defect held. A relaxation stops, often at its first step in the second functional, once it is predicted to gain under 4 meV more in the first or 8 meV in the second, and that gain is counted. One that runs out of steps may have up to 50 meV left. The size correction (after Kumagai and Oba) uses a static permittivity of 10.4 to 11.3 by axis.", "Only the nearest neighbours are listed, so longer bonds may be left out.", "The remaining notes are on the crystal's structure and ground state.", "The gap in r²SCAN is typically 20 to 30% too narrow, by our tests.", "With spin–orbit coupling a gap in r²SCAN is usually too narrow, so it needn't be nearer the real one than the gap without."], "caution": "Some of these results are doubtful; see the notes after them.", "structure": {"cell": {"a": 5.344, "c": 13.673}, "sites": [["Sr", "2b", 0, 0, 0.25], ["Sr", "4f", "1/3", "2/3", 0.6112], ["Sb", "2a", 0, 0, 0], ["B", "2c", "1/3", "2/3", 0.25], ["O", "6h", 0.4829, 0.9658, 0.25]], "relaxed_in": "r²SCAN", "starting_structure": "a calculated one, made by putting other elements into a structure from the Materials Project or the Crystallography Open Database and relaxing it with the learned potential PET-OMat"}, "values": {"host_band_gap_eV": 2.93, "stable_charges": [1, 0, -1], "transition_levels": [{"charges": "+1/0", "above_valence_band_eV": 1.07, "below_conduction_band_eV": 1.86}, {"charges": "0/-1", "above_valence_band_eV": 1.68, "below_conduction_band_eV": 1.25}]}, "ground_state": {"method": "r²SCAN", "program": "our DFT code", "energy_above_hull_meV_per_atom": 0, "magnetic_order": "none"}, "notes_on_the_results": {"notes": ["VASP then ran HSE06 on three of the defect's structures and on the perfect cell, with the atoms held. Those are the states that were stable in r²SCAN or might become so, and the hybrid hasn't tested any other charge. The valence-band top is the perfect cell's highest level, moved by r²SCAN's step from its k-point to the true top, and the gap of 2.9 eV is HSE06's by our DFT code. These values leave out spin–orbit coupling, which narrows the ground state's gap by 0.15 eV.", "As the Fermi level rises through the gap, the defect's charge goes from +1 to 0, then −1. (+1/0) lies 1.07 eV above the valence-band top and 1.86 eV below the conduction-band bottom. (0/−1) lies 1.68 eV above the valence-band top and 1.25 eV below the conduction-band bottom.", "Counting from the valence-band top, the study from r²SCAN's energies, in the same gap, has (+1/0) at 0.93 eV; (0/−1) at 1.66 eV.", "At a charge of +1, it has 3 O at 1.55 Å, where B had 3 O at 1.38 Å. At a charge of 0, with one unpaired electron and 42% of the atoms' spin on one Si, it has 3 O at 1.62 Å, where B had 3 O at 1.38 Å, and lies 0.6 Å off the site. At a charge of −1, it has 3 O at 1.68 Å, where B had 3 O at 1.38 Å, and lies 0.7 Å off the site.", "HSE06 often makes so wide a gap too narrow, by a few tenths of an eV or, in the widest, by over 2 eV, so levels may lie further from one edge or both than is given, and one just inside the true gap may be missed."], "on_the_method": {"known_error": "Twenty donors' levels were 0.13 eV from measured ones on average, but the eight deeper than 0.1 eV were 0.3 off and the worst 1.2."}}, "run_times": {"this_property": ["Our DFT code, r²SCAN single point (16 atoms, 50 k-points): 6 s on 4 vCPUs (AMD EPYC 9R45).", "Our DFT code, HSE06 single point with band energies (16 atoms, 50 k-points, bands at 3 k-points): 56 s on 16 vCPUs (AMD EPYC).", "Our DFT code, r²SCAN single point with band energies (16 atoms, 108 k-points, bands at 4 k-points): 11 s on 4 vCPUs (Intel Xeon Platinum 8375C).", "Our DFT code, r²SCAN DFPT Γ-point phonons, permittivity and Born charges with their ground state (16 atoms, 50 k-points, further k-points of its own for the field's response): 5.2 min on 4 vCPUs (Intel Xeon Platinum 8175M).", "pydefect, finite-size charge corrections, 9 runs: 2 to 3 s each on 4 vCPUs, summing to 22 s.", "Its runs, timed or not, include those on the perfect crystal, and the semilocal search for the defect's structures."]}}